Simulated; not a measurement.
{"formula": "CaMg(CO3)2", "space_group": "R-3", "property": "the electronic and static permittivities, Born charges and optical vibrations at Γ", "method": {"name": "the dielectric response, starting from the crystal as relaxed in PBE+D3", "program": "our DFT code", "run_in": "PBE+D3", "as_run": ["Our DFT code calculated the response to a field and the vibrations at Γ by perturbation theory in PBE+D3, for the relaxed crystal."], "by_quantity": ["birefringence: PBE+D3, of the electrons alone, at long wavelengths; in size", "refractive index: PBE+D3, of the electrons alone, at long wavelengths"], "in_general": "Perturbation theory gives the electronic permittivity and, except in most magnets, the Born charges. Where it can't take the ground state's functional, another stands in. Harmonic vibrations give the ions' part. Against measurements, r²SCAN's electronic permittivity was typically 5% off (HSE06's 2%), at worst 31% high or 66% low, and the top frequency 3%. Across 120 crystals, r²SCAN's static permittivity was typically 4% off below 20, and 21% above. Our DFT code gives the electrons' response and force constants. A repeat uses VASP. Our own scripts take slopes where runs give only forces or Berry phases, impose symmetry and sum rules, find the modes, and apply Gonze and Lee's formulas."}, "notes": ["Our DFT code calculated the response to a field and the vibrations at Γ by perturbation theory in PBE+D3, for the relaxed crystal."], "structure": {"cell": {"a": 4.832, "c": 15.977}, "sites": [["Ca", "3a", 0, 0, 0], ["Mg", "3b", 0, 0, 0.5], ["C", "6c", 0, 0, 0.2429], ["O", "18f", 0.0328, 0.2824, 0.244]], "relaxed_in": "PBE+D3", "starting_structure": "a measured one from the Crystallography Open Database"}, "values": {"electronic_permittivity": 2.78, "static_permittivity": 7.9, "refractive_index": 1.666, "birefringence": 0.189, "lowest_optical_vibration_at_Γ_in_cm⁻¹": 152, "highest_vibration_at_Γ_without_the_longitudinal_shift_in_cm⁻¹": 1417, "highest_vibration_at_Γ_with_the_longitudinal_shift_in_cm⁻¹": 1544}, "notes_on_the_results": {"notes": ["Electronic permittivity ε∞, with the ions held: 2.98 in the plane of a and b and 2.36 along c, with a mean of 2.78. Well below the gap and above the vibrations, the mean gives a refractive index of 1.666, and the birefringence is 0.189, with the lower index for a field along c.", "Born charges in e, as means over directions: Ca +2.48, Mg +2.28, C +2.18 (principal values +0.36, +3.10 and +3.10), O −1.52 (principal values −2.48, −1.28 and −0.80).", "Static permittivity, with the ions free and the cell held: 8.47 in the plane of a and b and 6.70 along c, with a mean of 7.88. Of the 5.10 that the ions add to the mean, 1.40 comes from the vibration at 152 cm⁻¹ (kinetic energy 60% O and 35% Ca), 1.32 from that at 342 cm⁻¹ (62% Mg and 32% O) and 0.94 from that at 152 cm⁻¹ (68% O and 26% Ca). The polar vibrations' mean frequency, weighted by what each adds and taken over inverse squares, is 202 cm⁻¹.", "Optical vibrations at Γ, without the longitudinal shift, run from 152 to 1417 cm⁻¹, and number 27. The lowest one's kinetic energy is 68% O and 26% Ca, and the highest one's 74% C and 26% O. With the field that a long polar wave brings, the highest frequency in any direction is 1544 cm⁻¹."]}, "run_times": {"this_calculation": ["Our DFT code, PBE+D3 DFPT Γ-point phonons, permittivity and Born charges with their ground state (10 atoms, 98 k-points): 82 s on 16 vCPUs (Intel Xeon)."]}}